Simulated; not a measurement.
{"formula": "Pr5Si4", "space_group": "P4_12_12", "property": "relaxed structure and formation energy", "method": {"name": "r²SCAN", "program": "our DFT code", "known_error": "On compounds of trivalent lanthanides with 4f in the core in our tests, it missed measured volumes by 1.5% and five formation enthalpies by 0.1 eV per atom on average. Its competing phases and elements may have used any of our builds. Put on one zero, their energies agreed within 0.13 meV per atom in nine of ten, but about one magnetic run in fifty ended in another state."}, "notes": ["The hull is built from a list of measured and predicted phases of these elements, in the same method. Most of those were relaxed by a learned potential and then loosely by DFT, which in a few left the potential's cell as it was.", "The states at the Fermi level are averaged over about 0.1 eV.", "A label such as Pr1 counts that element's sites, in the structure's order.", "The formation energy is relative to double hcp Pr and diamond Si.", "Pr is calculated as trivalent, with its 4f electrons held in the core, so their moment and levels are left out. Its PAW file is pslibrary's, regenerated with an added f projector that was set by agreement with VASP.", "Holding 4f in the core leaves false steps in formation energy from one lanthanide to the next. The energy above the hull mostly cancels these steps. A frozen 4f shell overstates the lanthanides' contraction."], "caution": "Some of these results are doubtful; see the notes after them.", "values": {"formation_energy_eV_per_atom": -0.751, "energy_above_hull_meV_per_atom": 0, "band_gap_eV": 0.0, "states_at_fermi_level_per_eV_per_atom": 0.69, "unenhanced_sommerfeld_coefficient_mJ_per_K2_per_mol_of_atoms": 1.63, "density_g_per_cm3": 5.56, "volume_Å3_per_atom": 27.09, "magnetic_order_without_4f_moments": "ferromagnetic", "kind_of_order_is_decided_in_this_method": true, "net_moment_without_4f_moments_μB_per_formula_unit": 1.96, "dimensions_of_bonding": 3, "is_polar": false, "nearest_neighbours_Å": {"Si–Si": 2.44, "Pr–Si": 3.0}, "neighbours": {"Pr1": "6 Si (2 at 3.17, 2 at 3.18 and 2 at 3.22 Å) and 8 Pr at 3.56 to 3.75 Å", "Pr2": "6 Si at 3.17 to 3.38 Å and 9 Pr at 3.65 to 4.18 Å", "Pr3": "6 Si at 3.00 to 3.15 Å and 9 Pr at 3.56 to 4.19 Å", "Si1": "1 Si at 2.44 Å and 8 Pr at 3.12 to 3.38 Å", "Si2": "1 Si at 2.44 Å and 7 Pr at 3.00 to 3.28 Å"}, "lowest_mixture_of_other_formulas": [{"formula": "Pr4Si3", "space_group": "I-43d", "share_of_atoms": 0.778, "formation_energy_eV_per_atom": -0.734, "structure_is_by_analogy": true}, {"formula": "PrSi", "space_group": "Pnma", "share_of_atoms": 0.222, "formation_energy_eV_per_atom": -0.808, "structure_is_from": "the Materials Project"}], "energy_above_that_mixture_meV_per_atom": -1}, "measured": ["Measured at an unlisted temperature: a = 7.909 Å and c = 14.944 Å (Yang et al., Journal of Magnetism and Magnetic Materials 263, 146, 2003; COD 1533249). The relaxed volume is 4.3% larger. In the measured cell, the relaxed fractional coordinates put every atom within 0.14 Å of its measured place. One Si atom's nearest Si in the measured crystal lies at 2.57 Å, and in the relaxed one those two lie 2.44 Å apart. Either the calculation or the measurement may be at fault, since published coordinates are often much less sure than the cell.", "The measured magnetic order is ferromagnetic, at low temperature (quoted by de la Venta et al., Journal of Magnetism and Magnetic Materials, 2013). The calculation holds the 4f electrons of Pr in the core, and so leaves out their moments.", "The measured Curie temperature is 40 K (quoted by de la Venta et al., Journal of Magnetism and Magnetic Materials, 2013). The calculation holds the 4f electrons of Pr in the core, and so leaves out their moments.", "A real order can be non-collinear, or repeat over a longer distance than any of the few arrangements that are calculated.", "Measured: density 5.829 g/cm³ (X-ray).", "Measured: volume 25.97 Å³/atom (diffraction)."], "structure": {"cell": {"a": 7.959, "c": 15.393}, "sites": [["Pr", "4a", 0.191, 0.191, 0], ["Pr", "8b", 0.0103, 0.6215, 0.6977], ["Pr", "8b", 0.0204, 0.1272, 0.6249], ["Si", "8b", 0.0781, 0.2887, 0.809], ["Si", "8b", 0.169, 0.803, 0.9532]], "relaxed_in": "r²SCAN", "before_relaxation": {"source": "a measured one from the Crystallography Open Database", "space_group": "P4_12_12", "cell": {"a": 7.909, "c": 14.944}, "sites": [["Pr", "4a", 0.1884, 0.1884, 0], ["Pr", "8b", 0.0125, 0.63, 0.7031], ["Pr", "8b", 0.0149, 0.1292, 0.6247], ["Si", "8b", 0.0721, 0.2869, 0.8088], ["Si", "8b", 0.1658, 0.8137, 0.9464]]}}, "notes_on_the_results": {"notes": ["DFT reaches this structure both by itself and after a learned potential has taken the relaxation's first steps. No distortion of lower symmetry was looked for, except any that an order of spins or orbitals brings, so the crystal may be unstable against one.", "Its only moments lie outside the 4f shells of Pr. The real crystal's order would be set by the 4f moments, which are left out.", "Another structure of this formula, one built by analogy with a form of Nd₅Si₄, in space group Pnma, lies 3 meV per atom above the crystal, which counts as a tie, and has nearly the same volume.", "The relaxed crystal is itself among the listed phases, one from the Materials Project, and the Materials Project or the COD lists a sample in its space group.", "DFT often gives a metal weak moments, outside its 4f shells, that the real one lacks, so this one's may not be real. In the real crystal, ordered 4f spins can induce such weak moments, and set their order."]}, "run_times": {"relaxation_and_ground_state": ["The learned potential PET-OMat, first guess at the structure, which DFT may not use (36 atoms): 11 s on 4 vCPUs (Intel Xeon).", "Our DFT code, r²SCAN single point, 5 runs (36 atoms): from 76 s (75 k-points, light settings) to 11 min (100 k-points, spin-polarised) on 4 vCPUs, summing to 23 min.", "Our DFT code, r²SCAN single point, 3 runs (spin-polarised, light settings): from 1.7 min (36 atoms, 75 k-points) to 12 min (72 atoms, 32 k-points) on 16 vCPUs, summing to 21 min.", "Our DFT code, r²SCAN single point, 2 runs (36 atoms, spin-polarised): 9 s (128 k-points) and 10 s (75 k-points, light settings) on one H100 GPU.", "Our DFT code, r²SCAN relaxation, 4 runs (spin-polarised): from 5.0 min (72 atoms, 24 k-points, 4 steps) to 7.8 min (36 atoms, 75 k-points, 5 steps) on 16 vCPUs, summing to 26 min.", "Our DFT code, r²SCAN relaxation (36 atoms, 16 k-points, spin-polarised, 4 steps): 2.4 min on 4 vCPUs (AMD EPYC 9R45).", "Our DFT code, r²SCAN relaxation, 2 runs (72 atoms, spin-polarised): 17 s (64 k-points, 2 steps) and 22 s (24 k-points, 5 steps) on one H100 GPU.", "Our DFT code, r²SCAN relaxation (72 atoms, 64 k-points, spin-polarised, 2 steps): 7.5 min on 32 vCPUs (AMD EPYC).", "Our DFT code, r²SCAN single point (36 atoms, 75 k-points, spin-polarised, light settings): 1.9 h on 4 vCPUs (Intel Xeon 6975P-C).", "Our DFT code, r²SCAN single point with band energies (36 atoms, 128 k-points, bands at 45 k-points, spin-polarised): 11 s on one H100 GPU.", "Together these used 26 vCPU-hours and 68 s of an H100."]}}